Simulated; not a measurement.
{"formula": "Na3Fe2SbO6", "space_group": "C2/m", "property": "Bader charges", "method": {"name": "r²SCAN+U (U = 2.5 eV on Fe), with Bader's analysis of the density", "program": "our DFT code", "known_error": "In our tests on over 100 crystals, our DFT code's and VASP's mean charges of an element differed by 0.01 e in the median, and by about 0.3 e at most, in perchlorates, where our DFT code's match a calculation with all the electrons."}, "notes": ["A Bader charge is not an oxidation state: in a salt it's usually smaller, and in an alloy it also counts how the atoms share the space.", "Our own script averages the atoms' charges, and gives any maximum of the density on a bond between two like atoms of a non-metal or metalloid to those atoms.", "The values leave out spin–orbit coupling.", "The remaining notes are on the crystal's structure and ground state.", "In our tests on oxides, the gap in r²SCAN with a U missed measured ones by 0.5 eV on average, and was about as often too wide as too narrow.", "r²SCAN+U can choose the wrong magnetic order, or give one to a crystal that really has none."], "structure": {"cell": {"a": 5.47, "b": 9.384, "c": 5.651, "beta": 109.55}, "sites": [["Na", "2a", 0, 0, 0], ["Na", "4g", 0, 0.3253, 0], ["Fe", "4h", 0, 0.1669, 0.5], ["Sb", "2d", 0, 0.5, 0.5], ["O", "4i", 0.2558, 0, 0.6999], ["O", "8j", 0.2205, 0.3445, 0.7096]], "relaxed_in": "r²SCAN+U (U = 2.5 eV on Fe)", "starting_structure": "a measured one from the Crystallography Open Database"}, "values": {"mean_charges_e": {"Na": 0.87, "Fe": 1.42, "Sb": 2.96, "O": -1.4}, "mean_basin_volumes_Å3": {"Na": 7.8, "Fe": 10.0, "Sb": 9.1, "O": 14.0}}, "ground_state": {"method": "r²SCAN+U", "program": "our DFT code", "energy_above_hull_meV_per_atom": 0, "magnetic_order": "antiferromagnetic"}, "run_times": {"this_property": ["Our DFT code, r²SCAN+U single point with Bader charges (24 atoms, 128 k-points, spin-polarised): 39 s on 16 vCPUs (AMD EPYC)."]}}